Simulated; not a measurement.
{"formula": "K3Ta2AsS11", "space_group": "Cc", "property": "the gap in a hybrid whose exact exchange follows the crystal's screening at every distance", "method": {"name": "a range-separated dielectric-dependent hybrid, starting from the crystal as relaxed in r²SCAN", "program": "dft", "run_in": "DD-RSH-CAM with spin–orbit coupling", "in_general": "DD-RSH-CAM (Chen et al., 2018, Phys. Rev. Materials 2, 073803) has full exact exchange at short range, and at long range a share 1/ε∞, by r²SCAN. Elements beyond Ni bring spin–orbit coupling, except beside some lanthanides. Zero-point motion is omitted. On 37 semiconductors without O or Cu, at measured cells, its mean error was 0.16 eV, and plain HSE06's 0.22. Many oxides' gaps are 0.5 to 1 eV too wide. The DFT code gives the permittivity, the screening and the levels. Our own scripts fit the range, and find the band edges, taking levels between the k-mesh's points from a like hybrid of shorter range.", "caveats": ["Where a band edge is made of d levels whose shell isn't full, DD-RSH-CAM's gap can be far too wide: by 1 to 3 eV in the monoxides from MnO to NiO (Liu et al., 2020, J. Phys.: Condens. Matter 32, 015502). In our tests it is 0.7 eV too wide in TiO₂, whose shell is empty, and in LiCoO₂, whose cobalt has no moment, it is 6.5 eV where HSE06 gives 4.2."]}, "notes": ["The DFT code calculated the crystal as relaxed in r²SCAN, with no atom moved, and made its orbitals self-consistent in the dielectric-dependent hybrid DD-RSH-CAM. Here its share of exact exchange falls from 100% at short range to 20.6% at long range, and the rest is PBE's. The share is half way down when two electrons are 0.39 Å apart.", "Where a band edge is made of d levels whose shell isn't full, DD-RSH-CAM's gap can be far too wide: by 1 to 3 eV in the monoxides from MnO to NiO (Liu et al., 2020, J. Phys.: Condens. Matter 32, 015502). In our tests it is 0.7 eV too wide in TiO₂, whose shell is empty, and in LiCoO₂, whose cobalt has no moment, it is 6.5 eV where HSE06 gives 4.2."], "values": {"band_gap_by_DD-RSH-CAM_in_eV": 3.46, "excess_of_the_least_direct_gap_over_the_band_gap_by_DD-RSH-CAM_in_eV": 0.08, "electronic_permittivity_by_r²SCAN": 4.85, "inverse_range_of_the_screening_in_Å⁻¹": 1.22}, "structure": {"cell": {"a": 14.444, "b": 12.679, "c": 9.607, "beta": 99.81}, "sites": [["K", "4a", 0, 0.0661, 0], ["K", "4a", 0.1236, 0.413, 0.7592], ["K", "4a", 0.2455, 0.0709, 0.6598], ["Ta", "4a", 0.1998, 0.23, 0.2801], ["Ta", "4a", 0.3892, 0.2914, 0.098], ["As", "4a", 0.4626, 0.1496, 0.8344], ["S", "4a", 0.0368, 0.1667, 0.6865], ["S", "4a", 0.0974, 0.3024, 0.0721], ["S", "4a", 0.1176, 0.3488, 0.4263], ["S", "4a", 0.1327, 0.0803, 0.3324], ["S", "4a", 0.2048, 0.2047, 0.0263], ["S", "4a", 0.3028, 0.4562, 0.0386], ["S", "4a", 0.3077, 0.4066, 0.2444], ["S", "4a", 0.3315, 0.2506, 0.4795], ["S", "4a", 0.3668, 0.1666, 0.3103], ["S", "4a", 0.4001, 0.3104, 0.844], ["S", "4a", 0.4066, 0.0993, 0.0324]], "relaxed_in": "r²SCAN", "starting_structure": "a measured one from the Crystallography Open Database"}, "notes_on_the_results": {"notes": ["The share at long range is the inverse of the electronic permittivity, which by perturbation theory in r²SCAN is 4.85, the mean of the principal values 4.18, 4.32 and 6.04.", "The inverse range, μ = 1.22 Å⁻¹, is fitted to the screening, as calculated at 1954 wavevectors in the random-phase approximation on r²SCAN's bands.", "Band gap in DD-RSH-CAM, with spin–orbit coupling: 3.46 eV, indirect, from the zone-boundary point k = (1, 0, 0) to a point near k = (0.86, 0, −0.58). At their nearest, the two edges' k-points lie 0.28 Å⁻¹ apart. The least direct gap is 3.54 eV, at a point near k = (0.2, 0.8, −0.37). Without the coupling the band gap is 3.48 eV. The change that the coupling makes was found on a coarser k-mesh. Here k is in the reciprocal axes of the conventional cell."]}, "run_times": {"this_calculation": ["r²SCAN DFPT permittivity and Born charges with their ground state (34 atoms, 24 k-points, further k-points of its own for the field's response): 2.2 min on 16 vCPUs (Intel Xeon).", "RPA@r²SCAN dielectric matrix at one q-point with its ground state (34 atoms, 1 k-point, 3,616 empty bands, 100 eV screening cutoff): 4.4 min on 16 vCPUs (Intel Xeon).", "DD-RSH-CAM single point, 2 runs (34 atoms): 2.5 min (12 k-points) and 3.1 min (9 k-points) on 32 vCPUs (AMD EPYC).", "DD-RSH-CAM's screened stand-in single point with band energies, 2 runs (34 atoms): 4.3 min (12 k-points, bands at 6 k-points) and 7.1 min (9 k-points, bands at 8 k-points) on 32 vCPUs.", "r²SCAN+SOC single point with band energies (34 atoms, 8 k-points, with a search for the band edges over many further k-points): 55 s on 16 vCPUs (Intel Xeon).", "DD-RSH-CAM+SOC single point (34 atoms, 9 k-points): 20 min on 32 vCPUs (AMD EPYC).", "DD-RSH-CAM's screened stand-in+SOC single point with band energies (34 atoms, 9 k-points, bands at 3 k-points): 1.7 h on 8 vCPUs (AMD EPYC).", "Together these used 36 vCPU-hours."]}}